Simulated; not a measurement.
{"formula": "Zr3ON", "space_group": "R-3", "property": "surface energy and work function", "of": {"face": "(1 0 -1 1)", "termination": "Zr, with O at 0.39 Å beneath it as cut"}, "method": {"name": "r²SCAN on a slab", "program": "dft", "known_error": "In our r²SCAN tests, work functions were 0.2 eV too low on average and up to 0.7 (37 faces of 16 crystals), and five elements' mean surface energies within 21% of measurement; compounds' are untested."}, "notes": ["The surface stress is rough: in our test on one face of a metal, it went from 0.8 to 1.9 N/m with the mesh and the thickness.", "The cut breaks 42.0 Zr–Zr (3.14 to 3.31 Å), 12.9 Zr–O (2.28 to 2.33 Å) and 6.5 Zr–N (2.29 Å) bonds per nm², for the two new faces together.", "The slab is bare and stoichiometric. A learned potential (PET-OMat) chose its cut and starting positions, from which r²SCAN relaxed it. A reconstruction may have been missed, and no other thickness was tried."], "values": {"surface_energy_J_per_m2": 1.88, "work_function_eV": 2.81, "tensile_surface_stress_averaged_over_directions_N_per_m": 0.9, "outer_atoms_move_out_from_slab_middle_A": {"Zr": -0.19}}, "structure": {"cell": {"a": 5.642, "c": 15.699}, "sites": [["Zr", "18f", 0.0034, 0.3406, 0.4183], ["O", "6c", 0, 0, 0.3386], ["N", "6c", 0, 0, 0.1629]], "relaxed_in": "r²SCAN", "starting_structure": "a calculated one from the Alexandria database", "slab": {"atoms": 30, "thickness_A": 14.0, "surface_cell": {"a": 5.64, "b": 6.16, "gamma": 117.2}}}, "ground_state": {"method": "r²SCAN", "program": "dft", "energy_above_hull_meV_per_atom": 38, "magnetic_order": "none"}, "run_times": {"this_property": ["The learned potential PET-OMat, first guess at the structure, which DFT may not use (10 atoms): 12 s on 4 vCPUs (Intel Xeon).", "The learned potential PET-OMat, screening and relaxations of candidate slabs, 3 runs (at most 112 atoms): from 32 s (1 face) to 3.4 min (14 faces) on 16 vCPUs, summing to 4.6 min.", "r²SCAN relaxation in a fixed cell (30 atoms, 49 k-points, cell with vacuum, 5 steps): 2.0 min on 4 vCPUs (Intel Xeon Platinum 8124M).", "r²SCAN relaxation in a fixed cell, 3 runs (cell with vacuum): from 77 s (30 atoms, 42 k-points, 6 steps) to 2.6 min (70 atoms, 21 k-points, 6 steps) on 16 vCPUs, summing to 5.4 min.", "r²SCAN single point, 2 runs: 97 s (10 atoms, 1,260 k-points) and 1.8 min (30 atoms, 100 k-points, cell with vacuum) on 4 vCPUs (Intel Xeon).", "r²SCAN single point, 5 runs: from 26 s (10 atoms, 1,600 k-points) to 2.9 min (70 atoms, 40 k-points, cell with vacuum) on 16 vCPUs, summing to 6.4 min.", "Together these used 4.7 vCPU-hours.", "These runs were for 4 cuts of its faces together."]}}